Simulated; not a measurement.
{"formula": "MgB12C2", "space_group": "C2/c", "property": "elastic stiffness", "method": {"name": "r²SCAN, from the stresses under strains of about 1% with the atoms relaxed, at 0 K", "program": "dft", "known_error": "In our tests of r²SCAN on semiconductors and insulators without moments, the bulk modulus was typically 6% from the measured one (167 crystals), and the shear modulus 4%, mostly too high (57)."}, "notes": ["The constants are the independent ones, in Voigt's notation, with x along a and y in the plane of a and b.", "The first three moduli are a polycrystal's, as Hill's means of Reuss's and Voigt's bounds, and they give the sound speeds and the Debye temperature. The hydrostatic bulk modulus is a single crystal's, in the limit of zero pressure. The minimum conductivity is Cahill's estimate of what vibrations alone would carry in the same solid fully disordered, at high temperature, and isn't the crystal's.", "An elastically stable crystal can still have unstable vibrations.", "The remaining notes are on the crystal's structure and ground state.", "The gap in r²SCAN is typically 20 to 30% too narrow, by our tests."], "values": {"bulk_modulus_GPa": 236, "shear_modulus_GPa": 205, "young_modulus_GPa": 477, "poisson_ratio": 0.16, "elastically_stable": true, "elastic_constants_GPa": {"C11": 471, "C12": 126, "C13": 144, "C22": 429, "C23": 96.2, "C33": 505, "C44": 220, "C55": 265, "C66": 224, "C15": 4.4, "C25": -53.3, "C35": 62.5, "C46": -9.6}, "density_g_per_cm3": 2.67, "hydrostatic_bulk_modulus_GPa": 236, "bulk_modulus_bounds_GPa": [236, 237], "shear_modulus_bounds_GPa": [199, 211], "universal_anisotropy_index": 0.31, "bulk_over_shear_modulus": 1.15, "young_moduli_along_x_y_z_GPa": [406, 373, 434], "linear_compressibilities_along_x_y_z_per_TPa": [1.28, 1.66, 1.3], "longitudinal_sound_speed_km_per_s": 13.8, "transverse_sound_speed_km_per_s": 8.76, "mean_sound_speed_km_per_s": 9.64, "debye_temperature_K": 1473, "minimum_lattice_thermal_conductivity_W_per_m_K": 4.6}, "structure": {"cell": {"a": 7.243, "b": 8.759, "c": 7.239, "beta": 105.33}, "sites": [["Mg", "4e", 0, 0.1672, 0.25], ["B", "8f", 0.0752, 0.2529, 0.9786], ["B", "8f", 0.103, 0.083, 0.8523], ["B", "8f", 0.1026, 0.4239, 0.8534], ["B", "8f", 0.1303, 0.3611, 0.6201], ["B", "8f", 0.1312, 0.1442, 0.6184], ["B", "8f", 0.2283, 0.2504, 0.8254], ["C", "8f", 0.2471, 0.0406, 0.4977]], "relaxed_in": "r²SCAN", "starting_structure": "a calculated one from the Open Quantum Materials Database"}, "ground_state": {"method": "r²SCAN", "program": "dft", "energy_above_hull_meV_per_atom": 0, "magnetic_order": "none"}, "run_times": {"this_property": ["r²SCAN relaxation in a fixed cell for the elastic constants, 9 runs (30 atoms, 100 k-points): from 8 s (1 step) to 19 s (5 steps) on 16 vCPUs (AMD EPYC), summing to 2.1 min."]}}